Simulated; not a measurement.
{"formula": "Sr(SCN)2", "space_group": "C2/c", "property": "Seebeck coefficient against doping and temperature", "of": {"carriers": "holes"}, "method": {"name": "Boltzmann equation at a constant relaxation time, on HSE06's bands with spin–orbit coupling, as our own script fitted them to its levels and r²SCAN's", "program": "The DFT code and BoltzTraP2 26.3.1", "known_error": "In our only tests with gaps over 1 eV in r²SCAN, on three oxides and TiCoSb, whose gaps reach 2.2 eV, it fell short of all 14 measured coefficients, typically by a third."}, "notes": ["BoltzTraP2 interpolated the bands from 338 k-points that symmetry leaves distinct, and misses further points near the edges by about 2 meV.", "Each mass is that of one parabolic band with as many holes and the same conductivity or Seebeck coefficient.", "The values without an axis are for grains of all orientations side by side. In so low a symmetry the axes are the conductivity's principal ones, which are found anew at each doping and temperature.", "While one sign of carrier conducts, the coefficient depends on how the relaxation time changes with energy, and not on its length. The second set of values has scattering in proportion to the density of states, which in doped crystals missed measurements by more, nearly always falling short, and sometimes had the wrong sign.", "Doping only moves the Fermi level in the static crystal's bands, which is crude at 10²¹ per cm³. Phonon drag and polarons are left out, and whether the crystal can be so doped or so heated isn't calculated.", "The remaining notes are on the crystal's structure and ground state.", "The gap in r²SCAN is typically 20 to 30% too narrow, by our tests."], "caution": "Some of these results are doubtful; see the notes after them.", "values": {"net_doping_per_cm3": [1e+18, 1e+19, 1e+20, 1e+21], "seebeck_coefficient_microvolt_per_K": {"300 K": [663, 465, 268, 89], "600 K": [737, 539, 342, 151], "900 K": [783, 585, 387, 193]}, "seebeck_coefficient_with_scattering_by_density_of_states_microvolt_per_K": {"300 K": [620, 422, 226, 44], "600 K": [691, 493, 295, 103], "900 K": [738, 540, 342, 148]}, "seebeck_coefficient_by_axis_microvolt_per_K": {"best conducting": {"300 K": [665, 467, 270, 92], "600 K": [738, 540, 342, 150], "900 K": [777, 579, 381, 184]}, "second": {"300 K": [657, 459, 262, 79], "600 K": [728, 530, 332, 141], "900 K": [782, 583, 386, 195]}, "third": {"300 K": [687, 489, 294, 130], "600 K": [796, 598, 401, 217], "900 K": [844, 646, 448, 254]}}, "conductivity_over_relaxation_time_1e18_per_ohm_m_s": {"300 K": [0.015, 0.15, 1.5, 12], "600 K": [0.01, 0.1, 1.0, 8.6], "900 K": [0.0074, 0.074, 0.73, 6.4]}, "conductivity_over_relaxation_time_by_axis_1e18_per_ohm_m_s": {"best conducting": {"300 K": [0.027, 0.27, 2.6, 22], "600 K": [0.019, 0.19, 1.9, 16], "900 K": [0.013, 0.13, 1.3, 11]}, "second": {"300 K": [0.017, 0.17, 1.6, 13], "600 K": [0.011, 0.11, 1.1, 8.6], "900 K": [0.0075, 0.075, 0.74, 6.4]}, "third": {"300 K": [0.0016, 0.016, 0.16, 1.5], "600 K": [0.0016, 0.016, 0.16, 1.5], "900 K": [0.0015, 0.015, 0.15, 1.4]}}, "fermi_level_below_the_valence_band_top_eV": {"300 K": [-0.14, -0.08, -0.02, 0.07], "600 K": [-0.34, -0.22, -0.1, 0.04], "900 K": [-0.57, -0.39, -0.21, -0.02]}, "conductivity_mass_in_electron_masses": {"300 K": [1.9, 1.9, 1.9, 2.4], "600 K": [2.7, 2.7, 2.7, 3.3], "900 K": [3.8, 3.8, 3.9, 4.4]}, "seebeck_mass_in_electron_masses": {"300 K": [3.7, 3.7, 3.7, 3.2], "600 K": [3.3, 3.3, 3.3, 3.1], "900 K": [3.1, 3.1, 3.1, 3.0]}, "highest_power_factor_over_relaxation_time_1e10_W_per_m_K2_s": {"300 K": 13, "600 K": 21, "900 K": 24}, "doping_at_that_power_factor_per_cm3": {"300 K": 3e+20, "600 K": 7e+20, "900 K": 1e+21}, "seebeck_coefficient_at_that_power_factor_microvolt_per_K": {"300 K": 170, "600 K": 184, "900 K": 193}, "gap_of_these_bands_eV": 5.0}, "structure": {"cell": {"a": 10.012, "b": 6.613, "c": 8.127, "beta": 90.42}, "sites": [["Sr", "4e", 0, 0.095, 0.25], ["C", "8f", 0.1182, 0.3594, 0.8957], ["N", "8f", 0.0592, 0.2187, 0.9467], ["S", "8f", 0.2012, 0.4502, 0.3228]], "relaxed_in": "r²SCAN", "starting_structure": "a measured one from the Crystallography Open Database"}, "ground_state": {"method": "r²SCAN", "program": "dft", "energy_above_hull_meV_per_atom": 144, "magnetic_order": "none"}, "notes_on_the_results": {"notes": ["The bands are r²SCAN's, corrected by a fit to HSE06's own levels at 51 k-points. Near the edges the fit misses a point that is left out of it by about 3 meV, on average.", "The bands have a gap of 5.00 eV, against a gap of 4.24 eV in r²SCAN with spin–orbit coupling.", "Within 0.3 eV of their top, the valence bands have maxima at the zone-boundary point k = (1, 0, 0) (one valley). Here k is in the reciprocal axes of the conventional cell. Valleys with a barrier of under 15 meV between them count as one.", "The highest power factor is sought among the dopings of 10¹⁷ to 10²¹ per cm³ that give the coefficient the carriers' own sign, and leave the Fermi level within 0.5 eV of the gap. At 900 K it is still rising at one of those limits."]}, "run_times": {"this_property": ["r²SCAN+SOC single point with band energies, 6 runs (14 atoms, 45 k-points): from 11 s (bands at 8 k-points) to 46 s (bands at 144 k-points) on 16 vCPUs (AMD EPYC), summing to 2.5 min.", "Gaussian-process model of a hybrid's correction to the bands, 3 runs: 2 to 3 s each on 4 vCPUs (AMD EPYC), summing to 7 s.", "HSE06+SOC single point with band energies, 2 runs (14 atoms, 18 k-points, light settings): 85 s (bands at 19 k-points) and 96 s (bands at 24 k-points) on 16 vCPUs (AMD EPYC).", "BoltzTraP2, band interpolation and Boltzmann transport (14 atoms, 15 bands, 338 irreducible k-points): 5 s on 4 vCPUs (AMD EPYC).", "BoltzTraP2, band interpolation and search for valleys (14 atoms, 15 bands, 338 irreducible k-points): 3 s on 4 vCPUs (AMD EPYC).", "Together these used 89 vCPU-minutes."]}}